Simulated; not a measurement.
{"formula": "Rb3MgCd2F9", "space_group": "P-3m1", "property": "electric field gradients and quadrupole couplings", "method": {"name": "r²SCAN", "program": "dft", "known_error": "In our tests on 74 crystals, 83 quadrupole couplings of various elements lay typically 10% from the measured ones, and within 25% four times in five, though small ones can be far off."}, "notes": ["The gradients are for atoms at rest. Vzz is the tensor's principal value of largest size. A coupling is the size of eQVzz/h, for the isotope's tabulated quadrupole moment Q (Stone, IAEA, INDC(NDS)-0833, 2021). A site's number counts its element's sites in the structure's order.", "The remaining notes are on the crystal's structure and ground state.", "The gap of a halide in r²SCAN is typically 25 to 35% too narrow, by our tests."], "values": {"sites": {"Rb1": {"Vzz_1e21_V_per_m2": -0.55, "asymmetry": 0.0, "isotope": "87Rb", "quadrupole_coupling_size_MHz": 1.78, "highest_NQR_line_MHz": 0.892}, "Rb2": {"Vzz_1e21_V_per_m2": 0.35, "asymmetry": 0.0, "isotope": "87Rb", "quadrupole_coupling_size_MHz": 1.13, "highest_NQR_line_MHz": 0.567}, "Mg": {"Vzz_1e21_V_per_m2": 0.106, "asymmetry": 0.0, "Vzz_axis": "along c", "isotope": "25Mg", "quadrupole_coupling_size_MHz": 0.512, "highest_NQR_line_MHz": 0.154}, "Cd": {"Vzz_1e21_V_per_m2": -0.43, "asymmetry": 0.0}, "F1": {"Vzz_1e21_V_per_m2": 8.04, "asymmetry": 0.01}, "F2": {"Vzz_1e21_V_per_m2": 6.51, "asymmetry": 0.0}}}, "structure": {"cell": {"a": 6.053, "c": 7.436}, "sites": [["Rb", "1a", 0, 0, 0], ["Rb", "2d", "1/3", "2/3", 0.3301], ["Mg", "1b", 0, 0, 0.5], ["Cd", "2d", "1/3", "2/3", 0.8179], ["F", "3e", 0.5, 0, 0], ["F", "6i", 0.1564, 0.8436, 0.6537]], "relaxed_in": "r²SCAN", "starting_structure": "a calculated one from the Alexandria database"}, "ground_state": {"method": "r²SCAN", "program": "dft", "energy_above_hull_meV_per_atom": 1, "magnetic_order": "none"}, "run_times": {"this_property": ["r²SCAN single point with electric field gradients (15 atoms, 144 k-points): 17 s on 4 vCPUs (Intel Xeon)."]}}